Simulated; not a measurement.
{"formula": "GaRuSbO6", "space_group": "P4_2nm", "property": "surface energy and band edges", "of": {"face": "(1 0 0)", "termination": "O (out of 3 O), with 2 O (out of 3 O) at 0.51 Å and GaRuSb at 1.39 Å beneath it as cut"}, "method": {"name": "r²SCAN on a slab, with HSE06 for the band edges that are marked so", "program": "dft", "known_error": "Magnets with a gap are untested, and on ten faces of other crystals ionisation energies were on average 0.8 eV too low in r²SCAN and 0.4 eV off in HSE06, and up to 1.7 and 1.1 too low."}, "notes": ["The slab was started in the crystal's magnetic order, and no other was tried at the face.", "The moments are sizes, for each element's outermost atoms, however deep those lie. Each is within a sphere whose radius is about 0.4 of its atom's shortest bond, so a change in that bond at the face changes the value by that alone.", "The cut isn't flat, but goes round some atoms.", "The cut breaks 9.5 Ga–O (1.97 to 1.99 Å) and 9.5 Sb–O (1.99 to 2.00 Å) bonds per nm², for the two new faces together.", "The slab's atoms weren't shaken in DFT, so any distortion that orders the orbitals at the face may have been missed. In our tests with a U on six faces whose ions have a choice of orbitals, shaking lowered two surface energies, by 12 and 23%.", "The slab is bare and stoichiometric. A learned potential (PET-OMat) chose its cut and starting positions, from which r²SCAN relaxed it, with its middle held. A reconstruction may have been missed.", "The values leave out spin–orbit coupling.", "The remaining notes are on the crystal's structure and ground state.", "The magnetic orders were compared without spin–orbit coupling, which is strong on Ru, and can change which is lowest.", "r²SCAN can choose the wrong magnetic order, or give one to a crystal that really has none."], "caution": "The crystal's structure or ground state is in some doubt; see the notes after the results.", "structure": {"cell": {"a": 4.57, "c": 9.261}, "sites": [["Ga", "2a", 0, 0, 0], ["Ru", "2a", 0, 0, 0.3334], ["Sb", "2a", 0, 0, 0.6668], ["O", "4c", 0.1922, 0.1922, 0.1643], ["O", "4c", 0.1949, 0.1949, 0.4994], ["O", "4c", 0.1956, 0.1956, 0.8336]], "relaxed_in": "r²SCAN", "starting_structure": "a calculated one from the Alexandria database", "slab": {"atoms": 180, "thickness_A": 22.8, "surface_cell": {"a": 9.14, "b": 10.33, "gamma": 116.3}}}, "values": {"surface_energy_J_per_m2": 1.72, "ionisation_energy_eV": 6.06, "electron_affinity_eV": 5.23, "ionisation_energy_hse06_eV": 7.11, "electron_affinity_hse06_eV": 4.78, "gap_at_face_eV": 0.83, "tensile_surface_stress_averaged_over_directions_N_per_m": 0.2, "outer_atoms_move_out_from_slab_middle_A": {"O": 0.12}, "moment_within_spheres_of_topmost_atoms_μB": {"Ru": 0.0}, "their_moment_within_spheres_in_the_crystal_μB": {"Ru": 1.14}}, "ground_state": {"method": "r²SCAN", "program": "dft", "energy_above_hull_meV_per_atom": 9, "magnetic_order": "antiferromagnetic"}, "notes_on_the_results": {"notes": ["Another cut of this face gives 1.54 J/m².", "The remaining notes are on the crystal's structure and ground state.", "Without a U, the gap in r²SCAN of a compound with moments on an open d shell can be several times too narrow."]}, "run_times": {"this_property": ["The learned potential PET-OMat, first guess at the structure, which DFT may not use (36 atoms): 14 s on 4 vCPUs (AMD EPYC).", "The learned potential PET-OMat, screening and relaxations of candidate slabs, 6 runs: from 10 s (at most 96 atoms) to 12 min (at most 200 atoms, 9 faces) on 16 vCPUs (AMD EPYC), summing to 22 min.", "r²SCAN relaxation in a fixed cell, 8 runs (spin-polarised, cell with vacuum): from 3.0 min (108 atoms, 9 k-points, 8 steps) to 9.8 min (180 atoms, 9 k-points, 6 steps) on 16 vCPUs (AMD EPYC), summing to 45 min.", "r²SCAN relaxation in a fixed cell, 3 runs (spin-polarised, cell with vacuum): from 4.1 min (216 atoms, 8 k-points, 8 steps) to 9.9 min (180 atoms, 16 k-points, 7 steps) on 32 vCPUs, summing to 18 min.", "r²SCAN single point, 17 runs (spin-polarised): from 27 s (36 atoms, 96 k-points) to 6.8 min (180 atoms, 12 k-points, cell with vacuum) on 16 vCPUs, summing to 63 min.", "r²SCAN single point, 2 runs (180 atoms, 36 k-points, spin-polarised, cell with vacuum): 19 to 28 min each on 32 vCPUs (Intel Xeon).", "r²SCAN single point with band energies, 5 runs (spin-polarised): from 16 s (36 atoms, 75 k-points, bands at 1 k-point) to 14 min (216 atoms, 10 k-points, bands at 10 k-points, cell with vacuum) on 16 vCPUs, summing to 45 min.", "r²SCAN single point with band energies (36 atoms, 32 k-points, bands at 1 k-point, spin-polarised): 33 s on 4 vCPUs (Intel Xeon).", "HSE06 single point with band energies (36 atoms, 32 k-points, bands at 4 k-points, spin-polarised): 68 s on 32 vCPUs (AMD EPYC).", "HSE06 single point, 2 runs (108 atoms, 4 k-points, spin-polarised, cell with vacuum): 8.9 to 10 min each on 16 vCPUs (AMD EPYC).", "HSE06 single point (108 atoms, 6 k-points, spin-polarised, cell with vacuum): 9.8 min on 32 vCPUs (Intel Xeon).", "Together these used 92 vCPU-hours.", "These runs were for 5 cuts of its faces together."]}}